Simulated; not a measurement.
{"fragment": "Ir(CH2CHCCH2)Cp", "formula": "IrC9H10", "abbreviations": {"Cp": "cyclopentadienyl, C5H5"}, "face": "Ir(211)", "about": "Part of a network of reactions for the thermal atomic layer deposition of Ir on itself. The slab was cut from the crystal at rev-vdW-DF2's lattice (a = 3.859 Å), and is 8.5 Å thick, with its lowest 50% of atoms held. It has (111) terraces three atoms wide, between (100) steps. In rev-vdW-DF2's tests of this slab with Cl, CO and an adatom, a finer k-mesh than the energies' moved an energy of adsorption by up to 0.008 eV (0.4%), a wider cell (where the site was the same) by 0.009 eV (0.5%), and more held layers by 0.02 eV (1.2%), where the percentages are of those energies' mean size.", "method": "Plane-wave PAW DFT. rev-vdW-DF2 made the structures and vibrations, from starts that learned potentials proposed, and r²SCAN+rVV10, optB88-vdW and RPBE are single points on those structures. optB88-vdW is close kin to rev-vdW-DF2, so their agreement shows little, and RPBE has no dispersion, so it binds large fragments too weakly. A star marks what is adsorbed. Each fragment is alone in its cell on a clean face, where a film that grows is crowded and rough. Energies are electronic, with no zero-point energy unless they say so. The slab is Ir120, with its lowest 60 atoms held, in a cell of 1.82 nm² by 25 Å, with a dipole correction. Its k-mesh is 2×2 shifted for structures and 2×2 shifted for energies, which are extrapolated from a Gaussian smearing of 0.2 eV. Each energy had a search for lower electronic states. rev-vdW-DF2's also tested for a magnet, and the other methods have spin only where it found one. Free molecules and solids were relaxed in rev-vdW-DF2 too, in cells and meshes of their own, and each method has one cutoff for them and the slab. Atoms count as bonded within 1.22 times the sum of their covalent radii plus 0.1 Å, and hollows of different stacking aren't told apart. Wavenumbers are with the slab held still, so by the reduced mass the stretch of a bond to one of its atoms is too low, by up to about half where that atom is much the lighter.", "search": "The learned potential PET-MAD relaxed 112 starts, which were made by docking it at random sites. It then tried 96 changes to the lowest. Another learned potential relaxed 144 more starts. DFT relaxed 4 of the proposed structures.", "known_errors": ["Against 9 binding energies of H, O and small molecules on Ru, Rh and Ir, derived from measurements, the mean absolute error was 0.33 eV (29% of the mean size) in rev-vdW-DF2, 0.49 (43%) in r²SCAN+rVV10, 0.33 (29%) in optB88-vdW and 0.29 (25%) in RPBE. In rev-vdW-DF2, all of them were too strong. RPBE's error is mostly that of NH₃ and two alkanes, which it binds too weakly or not at all. In rev-vdW-DF2, 7 differences between them of over 0.2 eV (0.61 on average) were 25% off, and 100% had the right sign. So rev-vdW-DF2 missed our pass mark (0.2 eV and 25%, with differences under 50% off and 85% right in sign). Trends between faces are barely tested. No measured case had a halogen, a precursor or a large ligand, or was on Mo or a compound.", "In all 26 whole reactions that were checked against tabulated enthalpies (of metal halides, carbonyls and RuO₄), all four methods put the way from the gaseous precursor to the film too far uphill, by a mean 1.6 to 1.9 eV a molecule (47% to 57% of the mean size). Their spread doesn't show this error, and how it's shared among the steps is unknown.", "A random 75 early fragments were searched again, about three times as hard and from another seed. In rev-vdW-DF2 that found a state over 0.1 eV lower (3% of a mean formation energy) in 6 of them, by at most 0.8 eV. The larger ones among them had had about 50 to 65 starts on PET-MAD, where later ones have 112."], "first_starts_that_became_something_else_on_PET-MAD": {"Ir(cyclo[CCHCHCHCH])(CH2CHCCH2)* + H*": 4, "Ir(cyclo[CCHCHCHCH])(CH2CCCH2)* + 2 H*": 2, "Ir(CH2CCCH2)(Cp)* + H*": 1, "Ir(cyclo[CH(CH2CHCCH2)CHCHCHCH])*": 1, "others": 1}, "formation_energy_eV": {"reaction": "Ir(solid) + 9 CH4(g) → Ir(CH2CHCCH2)(Cp)* + 13 H2(g)", "rev-vdW-DF2": 6.42, "r²SCAN+rVV10": 7.07, "optB88-vdW": 6.59, "RPBE": 9.63, "range": "3.21 eV, 43% of their mean size (0.65 eV without RPBE)", "signs": "agree"}, "in_rev-vdW-DF2": {"bonded": "Ir to 5 Ir; C to 1 Ir (×5); C to 2 Ir", "bonds_to_the_slab_Å": {"Ir1–Ir(s)": [2.63, 2.65, 2.68, 2.68, 2.81], "C2–Ir(s)": [2.18], "C5–Ir(s)": [2.03, 2.19], "C6–Ir(s)": [2.26], "C11–Ir(s)": [2.19], "C13–Ir(s)": [2.21], "C15–Ir(s)": [2.16]}, "own_bonds_Å": {"C2–C5": 1.43, "C5–C6": 1.48, "Ir1–C8": 2.13, "C6–C8": 1.48, "C11–C13": 1.44, "C13–C15": 1.49, "Ir1–C17": 2.23, "C15–C17": 1.48, "Ir1–C19": 2.21, "C11–C19": 1.47, "C17–C19": 1.44}, "bader_charge_e": -0.26, "bader_charges_e": {"Ir1": 0.23, "C2": -0.11, "C5": -0.23, "C6": -0.08, "C8": -0.1, "C11": -0.08, "C13": -0.09, "C15": -0.09, "C17": -0.08, "C19": -0.08}, "work_function_eV": {"clean": 5.53, "with_it": 4.68}, "d_band_centre_of_the_bonded_atoms_when_clean_eV": -2.05, "largest_move_of_a_slab_atom_Å": 0.19, "wavenumbers_cm-1": "76 111 119 128 142 167 180 206 243 315 335 349 381 393 396 474 510 575 588 609 728 748 755 769 793 806 814 853 888 902 905 928 940 947 980 1019 1026 1034 1061 1100 1130 1222 1225 1250 1298 1330 1340 1361 1403 1422 2923 2938 2990 2994 3041 3075 3084 3086 3100 3114", "poses_and_their_eV_above_it_on_the_structures_mesh": [["Ir to 5 Ir; C to 1 Ir (×5); C to 2 Ir", 0.0], ["Ir to 5 Ir; C to 2 Ir; C to 1 Ir (×5)", 0.0], ["Ir to 5 Ir; C to 1 Ir (×4); C to 2 Ir", 0.11], ["Ir to 5 Ir; C to 1 Ir (×5); C to 2 Ir", 0.31]], "structure_Å": "Ir1 0.00 0.00 0.89; C2 4.69 1.90 2.11; H3 5.78 1.81 2.18; H4 4.22 2.54 2.86; C5 3.93 0.82 1.54; C6 2.46 0.79 1.68; H7 2.07 1.75 2.06; C8 1.66 -0.35 2.17; H9 1.34 -0.26 3.22; H10 2.11 -1.34 1.98; C11 -2.38 1.18 2.34; H12 -2.73 2.15 2.70; C13 -3.24 0.08 2.00; H14 -4.32 0.11 2.06; C15 -2.47 -1.19 2.12; H16 -2.97 -2.08 2.53; C17 -1.14 -0.80 2.63; H18 -0.51 -1.50 3.17; C19 -1.07 0.63 2.72; H20 -0.37 1.19 3.35; Ir(s) -0.20 1.48 -1.33; Ir(s) 0.36 -1.25 -1.40; Ir(s) 2.18 0.58 -0.54; Ir(s) -2.50 1.05 0.16; Ir(s) -1.87 -1.69 0.10; Ir(s) 4.16 2.41 0.05; Ir(s) 4.66 -0.37 0.08"}, "run_times": ["a search for a fragment's poses with the learned potential PET-MAD (140 atoms): 2,019 s on 16 vCPUs (Intel Xeon).", "relaxations with a learned potential, and not DFT (140 atoms): 40 s on one shared H100.", "rev-vdW-DF2 relaxation of a slab, 5 runs (120 to 140 atoms): 117 to 1,668 s each on 16 vCPUs (AMD EPYC, Intel Xeon).", "rev-vdW-DF2 single point on a slab, with a search for lower electronic states, 3 runs (120 to 140 atoms): 74 to 1,716 s each on 16 vCPUs (AMD EPYC, Intel Xeon).", "r²SCAN+rVV10 single point on a slab, with a search for lower electronic states, 2 runs (120 to 140 atoms): 294 to 341 s each on 16 vCPUs (AMD EPYC, Intel Xeon).", "optB88-vdW single point on a slab, with a search for lower electronic states, 2 runs (120 to 140 atoms): 106 to 192 s each on 16 vCPUs (AMD EPYC).", "RPBE single point on a slab, with a search for lower electronic states, 2 runs (120 to 140 atoms): 81 to 89 s each on 16 vCPUs (AMD EPYC).", "rev-vdW-DF2 force constants of an adsorbate by finite differences in the DFT code, 4 runs (140 atoms): 1,125 to 4,204 s each on 16 vCPUs (AMD EPYC, Intel Xeon)."]}